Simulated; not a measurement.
{"formula": "BaMg2AgAu", "space_group": "I4mm", "property": "relaxed structure and formation energy", "method": {"name": "r²SCAN", "program": "dft", "known_error": "On alloys and other crystals with few anions or none in our tests, it missed measured formation enthalpies by 0.05 eV per atom and volumes by 1.5% on average. Its competing phases and elements may have used any of our builds. Put on one zero, their energies agreed within 0.13 meV per atom in nine of ten, but about one magnetic run in fifty ended in another state."}, "notes": ["A learned potential took the relaxation's first steps, and DFT finished it. No distortion of lower symmetry was looked for, except any that an order of spins or orbitals brings, so the crystal may be unstable against one.", "The values with spin–orbit coupling rest on a further run, with no atom moved. All the others leave it out.", "The hull is built from a list of measured and predicted phases of these elements, in the same method. Most of those were relaxed by a learned potential and then loosely by DFT, which in a few left the potential's cell as it was.", "In our tests the cohesive energies of 22 transition metals missed by 0.4 eV per atom on average, and a compound carries its elements' errors in proportion.", "The states at the Fermi level are averaged over about 0.1 eV.", "The formation energy is relative to bcc Ba, hcp Mg, fcc Ag and fcc Au.", "Our list of phases has no other structure of this formula, so none was compared."], "structure": {"cell": {"a": 4.506, "c": 12.744}, "sites": [["Ba", "2a", 0, 0, 0], ["Mg", "4b", 0, 0.5, 0.2445], ["Ag", "2a", 0, 0, 0.3829], ["Au", "2a", 0, 0, 0.6168]], "relaxed_in": "r²SCAN", "before_relaxation": {"source": "a calculated one from the Open Quantum Materials Database", "space_group": "I4mm", "cell": {"a": 4.548, "c": 12.719}, "sites": [["Ba", "2a", 0, 0, 0], ["Mg", "4b", 0, 0.5, 0.2448], ["Ag", "2a", 0, 0, 0.3811], ["Au", "2a", 0, 0, 0.617]]}}, "values": {"formation_energy_eV_per_atom": -0.43, "energy_above_hull_meV_per_atom": 20, "cohesive_energy_eV_per_atom": 2.78, "band_gap_eV": 0.0, "states_at_fermi_level_per_eV_per_atom": 0.45, "unenhanced_sommerfeld_coefficient_mJ_per_K2_per_mol_of_atoms": 1.07, "density_g_per_cm3": 6.3, "volume_Å3_per_atom": 25.88, "magnetic_order": "none", "formation_energy_with_spin_orbit_eV_per_atom": -0.438, "band_gap_with_spin_orbit_eV": 0.0, "states_at_fermi_level_with_spin_orbit_per_eV_per_atom": 0.47, "dimensions_of_bonding": 3, "is_polar": true, "nearest_neighbours_Å": {"Mg–Au": 2.78, "Mg–Ag": 2.86, "Ba–Au": 3.52}, "neighbours": {"Ba": "4 Au at 3.52 Å, 4 Ag at 3.52 Å and 8 Mg (4 at 3.85 and 4 at 3.96 Å)", "Mg": "2 Au at 2.78 Å, 2 Ag at 2.86 Å, 4 Mg at 3.19 Å and 4 Ba (2 at 3.85 and 2 at 3.96 Å)", "Ag": "4 Mg at 2.86 Å, 1 Au at 2.98 Å and 4 Ba at 3.52 Å", "Au": "4 Mg at 2.78 Å, 1 Ag at 2.98 Å and 4 Ba at 3.52 Å"}, "lowest_mixture_of_other_formulas": [{"formula": "BaMg4Au2", "space_group": "P4_2/mnm", "share_of_atoms": 0.7, "formation_energy_eV_per_atom": -0.519, "structure_is_from": "Alexandria"}, {"formula": "BaAg2", "space_group": "P6/mmm", "share_of_atoms": 0.3, "formation_energy_eV_per_atom": -0.291, "structure_is_from": "the Materials Project"}], "energy_above_that_mixture_meV_per_atom": 20}, "notes_on_the_results": {"notes": ["The BaAg₂ in the mixture lies 7 meV per atom below a measured form, which is in space group Imma (COD 2009180).", "No lower state came from starting with parallel spins. The first, coarse run had moments, which died in the relaxation."]}, "run_times": {"relaxation_and_ground_state": ["The learned potential PET-MAD, first guess at the structure, which DFT may not use (5 atoms): 15 s on 4 vCPUs (Intel Xeon).", "r²SCAN single point, 5 runs (5 atoms): from 6 s (243 k-points, light settings) to 17 s (800 k-points) on 4 vCPUs (AMD EPYC), summing to 56 s.", "r²SCAN relaxation, 2 runs (5 atoms, 288 k-points, spin-polarised, 5 steps): 25 to 31 s each on 4 vCPUs (AMD EPYC).", "r²SCAN single point with band energies (5 atoms, 400 k-points, bands at 174 k-points): 21 s on 4 vCPUs (AMD EPYC).", "r²SCAN single point with density of states (5 atoms, 147 k-points, 1,176-point k-mesh for the density of states): 17 s on 4 vCPUs (AMD EPYC).", "r²SCAN+SOC single point with density of states (5 atoms, 147 k-points, 1,176-point k-mesh for the density of states): 18 s on 16 vCPUs (AMD EPYC).", "Together these used 16 vCPU-minutes."]}}